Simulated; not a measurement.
{"material": "amorphous Hf₀.₈Mg₀.₂O₁.₁N₀.₄₇ on Si", "family": "amorphous insulators on silicon, germanium and other cubic channels", "design": {"channel": "Si", "host": "Hf", "guest": "Mg", "share": 0.2, "nitrogen": 0.3}, "what": "one cell of amorphous Hf₀.₈Mg₀.₂O₁.₁N₀.₄₇", "formula": "Hf32Mg8N18O45", "method": "Quenched from the melt with the learned potential PET-MAD, which also gave the vibrations, and relaxed with its cell in r²SCAN (our DFT code). The gap with vibrations is from one snapshot, so its difference from the gap at rest is noisy. A gap is at Γ. It passes over one filled level for every 20 anions, and up to as many empty ones that are spread over fewer than ten atoms. The optical permittivity is from r²SCAN in VASP.", "check_against_measurements": {"summary": "This method failed its check, against internal photoemission from one group on 12 channels and photoemission from seven groups on silicon. Between channels, a change in the insulator's conduction edge over the channel's valence edge was 0.68 eV off (root mean square), where 0.5 was allowed and predicting no change gives 0.70. A change of insulator was 0.69 eV off for electrons, against 0.64, and 0.87 for holes, against 0.92. Without silica, both were about twice as far off as predicting no change. Against internal photoemission, the conduction edges of insulators other than silica lay 0.5 eV too low on silicon, on average, and 0.5 eV too high on germanium. Barriers for holes were 0.7 eV too high on average, and Al₂O₃'s and HfO₂'s on silicon 0.9 to 2.3 eV too high. Nine of the alloy channels weren't compared, SiGe among them. The channel's gap, which the barrier for electrons subtracts, is unchecked, as are the density, the permittivity and the bonds.", "properties": {}}, "caveats": ["By our own rule, a cell is partly crystallised if its cations' strongest Bragg peak is over half a perfect crystal's. Glassy ones have 0.15 to 0.4 of it, and some lie between.", "The hybrid's gaps of these glasses can miss those of real films by about 2 eV either way. Silica's is 9.9 eV against a measured 8.9 (Afanas'ev and Stesmans, 2000)."], "quench_ps": 14.1, "partly_crystallised": false, "density_g_cm3": 8.779, "optical_permittivity_zz": 4.805, "gap_ev": {"r2scan": 3.489, "hse06": 4.339, "dielectric_dependent_pbe0": 4.75, "dielectric_dependent_pbe0_with_vibrations": 4.473}, "cations": {"Hf": {"anions_around": 6.094, "median_bond_angstrom": 2.132}, "Mg": {"anions_around": 5.0, "median_bond_angstrom": 2.077}}, "largest_force_left_ev_angstrom": 0.028, "structure_from_learned_potential": {"lattice_angstrom": [[10.939, 0.0, 0.0], [0.0, 10.939, 0.0], [0.0, 0.0, 10.939]], "sites_fractional": [["O", 0.2644, 0.8371, 0.3493], ["Hf", 0.0176, 0.4908, 0.2789], ["Hf", 0.8686, 0.9338, 0.7746], ["Hf", 0.8109, 0.82, 0.3193], ["O", 0.5402, 0.0417, 0.9074], ["O", 0.5748, 0.2899, 0.7702], ["O", 0.1434, 0.3305, 0.3116], ["Hf", 0.1814, 0.2767, 0.5078], ["Hf", 0.4831, 0.8797, 0.8042], ["Mg", 0.862, 0.4327, 0.4822], ["O", 0.7425, 0.7733, 0.4956], ["N", 0.6798, 0.2533, 0.3544], ["Hf", 0.2029, 0.3036, 0.936], ["Hf", 0.4488, 0.1273, 0.0493], ["O", 0.7734, 0.5513, 0.5848], ["O", 0.099, 0.414, 0.8092], ["O", 0.8248, 0.6025, 0.9928], ["O", 0.6847, 0.6794, 0.2769], ["Hf", 0.6887, 0.4166, 0.709], ["O", 0.0396, 0.6318, 0.9308], ["Hf", 0.7116, 0.6824, 0.8671], ["Hf", 0.1215, 0.7482, 0.2747], ["O", 0.2491, 0.676, 0.5811], ["O", 0.7406, 0.9809, 0.3881], ["N", 0.3827, 0.5275, 0.0701], ["Mg", 0.4175, 0.3617, 0.6815], ["O", 0.3555, 0.369, 0.8552], ["Mg", 0.6108, 0.6266, 0.5332], ["O", 0.7667, 0.1313, 0.1462], ["Hf", 0.0721, 0.9712, 0.4854], ["N", 0.9903, 0.8296, 0.3895], ["O", 0.5525, 0.4376, 0.5673], ["Hf", 0.7875, 0.1564, 0.4824], ["N", 0.2374, 0.9297, 0.596], ["O", 0.8137, 0.0584, 0.921], ["N", 0.5144, 0.7811, 0.6443], ["N", 0.4876, 0.9205, 0.4206], ["Hf", 0.221, 0.6207, 0.9965], ["O", 0.2647, 0.1225, 0.9117], ["O", 0.4414, 0.7411, 0.1684], ["N", 0.377, 0.2293, 0.5538], ["Mg", 0.7862, 0.5747, 0.173], ["Hf", 0.2776, 0.0612, 0.733], ["O", 0.0414, 0.8922, 0.8781], ["Mg", 0.3133, 0.5427, 0.4486], ["O", 0.683, 0.947, 0.733], ["Hf", 0.5086, 0.3092, 0.426], ["O", 0.9784, 0.5679, 0.44], ["O", 0.2522, 0.6476, 0.8235], ["Hf", 0.515, 0.5927, 0.2356], ["O", 0.4491, 0.152, 0.3277], ["N", 0.9607, 0.6528, 0.197], ["Hf", 0.3715, 0.0681, 0.4715], ["N", 0.1306, 0.4494, 0.0598], ["O", 0.1423, 0.1799, 0.6707], ["N", 0.1527, 0.786, 0.0888], ["O", 0.6345, 0.4871, 0.1331], ["N", 0.064, 0.0729, 0.1082], ["N", 0.2967, 0.2547, 0.1071], ["Hf", 0.967, 0.2668, 0.7128], ["N", 0.2006, 0.0992, 0.4036], ["N", 0.5496, 0.9932, 0.1458], ["O", 0.4493, 0.0302, 0.6857], ["O", 0.3017, 0.0086, 0.1407], ["O", 0.0227, 0.2312, 0.9018], ["Hf", 0.9153, 0.1567, 0.0354], ["Hf", 0.5071, 0.4242, 0.9626], ["Hf", 0.4189, 0.897, 0.2404], ["Hf", 0.1643, 0.7911, 0.7231], ["N", 0.6115, 0.5289, 0.8412], ["O", 0.1957, 0.5778, 0.2994], ["Hf", 0.1781, 0.9538, 0.9957], ["Mg", 0.1737, 0.5309, 0.6935], ["O", 0.4605, 0.6521, 0.4194], ["Hf", 0.6307, 0.9133, 0.5495], ["O", 0.9594, 0.1063, 0.4532], ["Hf", 0.691, 0.9552, 0.0246], ["O", 0.8864, 0.1024, 0.6929], ["O", 0.8704, 0.3412, 0.0642], ["Hf", 0.9653, 0.4601, 0.9417], ["Mg", 0.6047, 0.1187, 0.7461], ["O", 0.6356, 0.102, 0.5635], ["Hf", 0.375, 0.7897, 0.5163], ["N", 0.425, 0.4353, 0.3199], ["O", 0.8164, 0.8342, 0.9324], ["O", 0.5887, 0.8033, 0.9381], ["O", 0.8173, 0.8774, 0.1474], ["O", 0.0203, 0.3511, 0.5554], ["O", 0.8549, 0.3954, 0.8033], ["Hf", 0.1896, 0.1482, 0.2214], ["O", 0.0421, 0.6506, 0.685], ["O", 0.8455, 0.4293, 0.287], ["O", 0.9931, 0.8768, 0.6365], ["Hf", 0.9542, 0.7551, 0.0328], ["Hf", 0.2862, 0.4187, 0.1902], ["Hf", 0.9099, 0.6925, 0.5724], ["N", 0.2947, 0.8964, 0.8428], ["N", 0.5634, 0.2702, 0.0585], ["O", 0.7992, 0.3026, 0.5927], ["Mg", 0.6223, 0.0805, 0.2875], ["O", 0.2632, 0.4302, 0.5772], ["O", 0.8132, 0.7428, 0.728], ["Hf", 0.7125, 0.3118, 0.1741]]}, "structure_after_r2scan": {"lattice_angstrom": [[10.707, 0.16, -0.109], [0.16, 11.255, -0.031], [-0.109, -0.031, 10.8]], "sites_fractional": [["O", 0.2397, 0.8498, 0.361], ["Hf", 0.0141, 0.4882, 0.2774], ["Hf", 0.8704, 0.9327, 0.7689], ["Hf", 0.8068, 0.8147, 0.3119], ["O", 0.5475, 0.0467, 0.909], ["O", 0.5758, 0.296, 0.7723], ["O", 0.1444, 0.3288, 0.3142], ["Hf", 0.1868, 0.2793, 0.5086], ["Hf", 0.4858, 0.889, 0.8052], ["Mg", 0.8562, 0.4268, 0.4808], ["O", 0.7342, 0.7615, 0.4823], ["N", 0.6979, 0.2529, 0.3552], ["Hf", 0.2039, 0.2995, 0.9351], ["Hf", 0.4474, 0.1286, 0.0526], ["O", 0.7753, 0.5496, 0.5898], ["O", 0.0918, 0.4124, 0.8114], ["O", 0.8204, 0.6085, 0.984], ["O", 0.6714, 0.69, 0.2521], ["Hf", 0.6886, 0.4201, 0.7118], ["O", 0.0428, 0.6316, 0.9329], ["Hf", 0.7039, 0.6881, 0.8543], ["Hf", 0.1187, 0.7367, 0.2794], ["O", 0.254, 0.6748, 0.5868], ["O", 0.7426, 0.9735, 0.3878], ["N", 0.3848, 0.522, 0.0753], ["Mg", 0.4155, 0.3669, 0.6821], ["O", 0.3517, 0.3734, 0.8576], ["Mg", 0.607, 0.6288, 0.5376], ["O", 0.7661, 0.1318, 0.1382], ["Hf", 0.085, 0.954, 0.4741], ["N", 0.9837, 0.8109, 0.3954], ["O", 0.5513, 0.4472, 0.5668], ["Hf", 0.7959, 0.1474, 0.4909], ["N", 0.2318, 0.9193, 0.6092], ["O", 0.8225, 0.0554, 0.9149], ["N", 0.5172, 0.7852, 0.6488], ["N", 0.482, 0.9164, 0.4241], ["Hf", 0.2259, 0.6232, 0.0061], ["O", 0.282, 0.1252, 0.9148], ["O", 0.4078, 0.7394, 0.1683], ["N", 0.3891, 0.2483, 0.5432], ["Mg", 0.7781, 0.5774, 0.1631], ["Hf", 0.2655, 0.0554, 0.7382], ["O", 0.0407, 0.8895, 0.8774], ["Mg", 0.3192, 0.5431, 0.458], ["O", 0.6789, 0.9538, 0.7294], ["Hf", 0.5212, 0.3178, 0.4261], ["O", 0.9794, 0.5582, 0.4425], ["O", 0.2579, 0.6472, 0.833], ["Hf", 0.5046, 0.5952, 0.2286], ["O", 0.4661, 0.1563, 0.3232], ["N", 0.9552, 0.6501, 0.1958], ["Hf", 0.3971, 0.0842, 0.4732], ["N", 0.1307, 0.4494, 0.0633], ["O", 0.1516, 0.1909, 0.6762], ["N", 0.1443, 0.7878, 0.0944], ["O", 0.6315, 0.4833, 0.1266], ["N", 0.0636, 0.0732, 0.1125], ["N", 0.2915, 0.2506, 0.1122], ["Hf", 0.9648, 0.2657, 0.713], ["N", 0.2144, 0.102, 0.4147], ["N", 0.5532, 0.9854, 0.1474], ["O", 0.4378, 0.0432, 0.6869], ["O", 0.3015, 0.009, 0.1488], ["O", 0.0317, 0.2166, 0.8948], ["Hf", 0.9179, 0.1592, 0.0297], ["Hf", 0.5119, 0.4235, 0.963], ["Hf", 0.4222, 0.8959, 0.2397], ["Hf", 0.1634, 0.7878, 0.7302], ["N", 0.6095, 0.5337, 0.8404], ["O", 0.1968, 0.5718, 0.3014], ["Hf", 0.1755, 0.948, 0.0054], ["Mg", 0.1742, 0.5317, 0.7051], ["O", 0.4556, 0.6575, 0.4171], ["Hf", 0.6348, 0.9075, 0.5442], ["O", 0.9634, 0.0855, 0.4415], ["Hf", 0.6974, 0.9599, 0.0206], ["O", 0.886, 0.1017, 0.6824], ["O", 0.8782, 0.3391, 0.0664], ["Hf", 0.9658, 0.4687, 0.9443], ["Mg", 0.6012, 0.125, 0.7421], ["O", 0.6273, 0.0969, 0.5525], ["Hf", 0.3679, 0.7938, 0.5197], ["N", 0.433, 0.4403, 0.3211], ["O", 0.8123, 0.8349, 0.9238], ["O", 0.5852, 0.8061, 0.9384], ["O", 0.8287, 0.8801, 0.1433], ["O", 0.0125, 0.3388, 0.5494], ["O", 0.8533, 0.3875, 0.8115], ["Hf", 0.1887, 0.1481, 0.2287], ["O", 0.0416, 0.652, 0.6887], ["O", 0.8367, 0.4396, 0.2838], ["O", 0.9921, 0.8743, 0.6303], ["Hf", 0.9502, 0.7553, 0.0321], ["Hf", 0.288, 0.4125, 0.1932], ["Hf", 0.9114, 0.6904, 0.5655], ["N", 0.2944, 0.8986, 0.8539], ["N", 0.5599, 0.2692, 0.0607], ["O", 0.7919, 0.2988, 0.5967], ["Mg", 0.6395, 0.086, 0.2775], ["O", 0.2566, 0.4339, 0.5819], ["O", 0.8078, 0.7507, 0.7168], ["Hf", 0.7171, 0.3145, 0.174]]}, "run_times": ["r²SCAN and HSE06 on the channel's crystal in our DFT code (8 atoms): 26 s on 16 vCPUs (Intel Xeon).", "melt, quench and vibrations of the glass with PET-MAD, 6 runs (103 atoms): 2,665 to 5,043 s each on 4 vCPUs (AMD EPYC).", "r²SCAN relaxation of the glass in our DFT code, 6 runs (103 atoms): 160 to 564 s each on 16 vCPUs (AMD EPYC, Intel Xeon).", "levels of the glass in our DFT code, once with HSE06 and twice with dielectric-dependent PBE0, 6 runs (103 atoms): 505 to 885 s each on 16 vCPUs (AMD EPYC, Intel Xeon).", "melt and quench of the insulator on the channel with PET-MAD, 10 runs (220 atoms): 639 to 3,434 s each on 16 vCPUs (AMD EPYC, Intel Xeon).", "r²SCAN relaxation of the stack in our DFT code, 10 runs (220 atoms): 149 to 372 s each on 16 vCPUs (AMD EPYC, Intel Xeon)."]}